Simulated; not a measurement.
{"formula": "Ru2GaB2", "space_group": "I4/mmm", "property": "plasma frequency and Fermi velocity", "method": {"name": "r²SCAN", "program": "The DFT code and BoltzTraP2 26.3.1", "known_error": "In our tests on 28 metals, its plasma frequencies missed the measured ones by 13% in the median and were mostly too high, most of all in the magnets Fe and FeSn, at 1.7 and 2.6 times the measured."}, "notes": ["BoltzTraP2 interpolated the bands from 2208 irreducible k-points. The sums over the Fermi surface are at 300 K, without spin–orbit coupling. The plasma frequency is Drude's, unscreened. All electrons are taken to have one mean free path λ, which isn't calculated. Correlations that make electrons heavier are left out."], "values": {"plasma_frequency_eV": 4.78, "rms_fermi_velocity_1e5_m_per_s": 5.0, "resistivity_times_mean_free_path_1e-16_ohm_m2": 12.2, "lowest_plasma_frequency_eV": 1.53, "highest_plasma_frequency_eV": 5.75, "resistivity_times_mean_free_path_along_best_axis_1e-16_ohm_m2": 8.89, "resistivity_times_mean_free_path_along_worst_axis_1e-16_ohm_m2": 49.7}, "structure": {"cell": {"a": 2.907, "c": 12.76}, "sites": [["Ru", "4e", 0, 0, 0.3768], ["Ga", "2a", 0, 0, 0], ["B", "4d", 0, 0.5, 0.25]], "relaxed_in": "r²SCAN", "starting_structure": "a calculated one from the Alexandria database"}, "ground_state": {"method": "r²SCAN", "program": "dft", "energy_above_hull_meV_per_atom": 70, "magnetic_order": "none"}, "notes_on_the_results": {"notes": ["The plasma frequency is 5.75 eV in the ab plane and 1.53 along c, with a root mean square of 4.78. On their own k-mesh, these sums have 0.38 states per eV and atom at the Fermi level.", "The resistivity times λ is 8.89 × 10⁻¹⁶ Ω m² in the ab plane and 49.7 along c, with a harmonic mean of 12.2."]}, "run_times": {"this_property": ["r²SCAN single point with band energies, 5 runs (5 atoms, 800 k-points): from 9 s (bands at 157 k-points) to 12 s (bands at 320 k-points) on 4 vCPUs (AMD EPYC), summing to 52 s.", "r²SCAN single point with band energies, 2 runs (5 atoms, 800 k-points): 7 s (bands at 918 k-points) and 12 s (bands at 2,208 k-points) on 16 vCPUs (AMD EPYC).", "BoltzTraP2, band interpolation and Boltzmann transport, 4 runs (5 atoms, 3 bands): from 6 s (157 irreducible k-points) to 38 s (2,208 irreducible k-points) on 4 vCPUs (AMD EPYC), summing to 60 s.", "Together these used 13 vCPU-minutes."]}}